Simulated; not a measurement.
{"formula": "Pd6AuSb", "space_group": "P4/mmm", "property": "Mössbauer parameters", "of": {"nucleus": "197Au"}, "method": {"name": "r²SCAN", "program": "dft", "known_error": "Those of linear gold(I) were 11 to 38% too small, and those of square-planar gold(III) up to 1.9 mm/s off, most of all where the measured one is near zero."}, "notes": ["Spin–orbit coupling is left out, which can move the gradients at and beside Au and Sb. In our tests it moved some heavy elements' by next to nothing, and Bi's in Bi₂Se₃ by over half."], "caution": "The crystal's structure or ground state is in some doubt; see the notes after the results.", "structure": {"cell": {"a": 5.624, "c": 4.005}, "sites": [["Pd", "2e", 0, 0.5, 0.5], ["Pd", "4j", 0.252, 0.252, 0], ["Au", "1b", 0, 0, 0.5], ["Sb", "1d", 0.5, 0.5, 0.5]], "relaxed_in": "r²SCAN", "starting_structure": "a guess, made by putting other elements into another crystal's structure, and relaxing or resizing it with learned potentials"}, "values": {"sites": {"Au": {"isomer_shift_mm_per_s": null, "quadrupole_splitting_mm_per_s": -0.08, "Vzz_1e21_V_per_m2": -0.77, "asymmetry": 0, "Vzz_axis": "along c"}}}, "ground_state": {"method": "r²SCAN", "program": "dft", "energy_above_hull_meV_per_atom": 11, "magnetic_order": "none"}, "notes_on_the_results": {"notes": ["The parameters are for atoms at rest. Velocities are for the γ ray of 77.3 keV. The splitting has the sign of eQVzz, for the ground level's tabulated quadrupole moment Q of +547 mb (Stone, IAEA, INDC(NDS)-0833, 2021).", "At Au the isomer shift comes out as +1.25 mm/s.", "By Löwdin's projections in the DFT code, Au's d orbitals hold 9.70 electrons, and dxy + dx²−y² − (dxz + dyz)/2 − dz² is −0.01, with z along the axis of Vzz. These counts move charge from anions to cations, so they compare only between sites with like neighbours, and to about 0.03 electron. A positive imbalance makes Vzz more positive, but uneven p orbitals, which aren't counted, often outweigh it.", "The isomer shift is against a source in Pt, from the density at the nucleus by a straight line that is fitted to the measured shifts of 12 sites. It misses those by nearly a fifth of their range, so the shift isn't given as a value.", "The remaining notes are on the crystal's structure and ground state.", "Learned potentials relaxed some other structures of this formula and put them higher, and DFT didn't calculate them, so one may still be lower."]}, "run_times": {"this_property": ["r²SCAN single point with electric field gradients (8 atoms, 3,146 k-points): 44 s on 4 vCPUs (Intel Xeon).", "r²SCAN single point with electric field gradients on a coarser k-mesh as a check (8 atoms, 1,408 k-points): 42 s on 4 vCPUs (Intel Xeon).", "r²SCAN single point (8 atoms, 686 k-points): 26 s on 4 vCPUs (AMD EPYC).", "Together these used 7.5 vCPU-minutes."]}}